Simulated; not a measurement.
{"formula": "C14H10ClN3S", "space_group": "P-1", "property": "relaxed structure and formation energy", "method": {"name": "r²SCAN+rVV10", "program": "dft", "known_error": "On molecular and organic crystals with hydrogen in our tests, none with a Hubbard U, it put 14 formation energies 0.1 eV per atom below their measured enthalpies, and made volumes 5% too small, on average. Its competing phases and elements may have used any of our builds. Put on one zero, their energies agreed within 0.13 meV per atom in nine of ten, but about one magnetic run in fifty ended in another state."}, "notes": ["The hull is built from a list of measured and predicted phases of these elements, in the same method. Most of those were relaxed by a learned potential and then loosely by DFT, which in a few left the potential's cell as it was.", "The formation energy leaves out zero-point energy, which matters with so much hydrogen, and in our tests those of compounds rich in N–H bonds lay 0.06 to 0.19 eV per atom below their measured enthalpies.", "The cohesive energy is relative to free atoms, and not to free molecules.", "An organic compound can lie far above the hull and still keep, since its bonds change only over high barriers.", "The groups are judged by their atoms' distances, and leave out bonds to metals.", "A label such as C1 counts that element's sites, in the structure's order.", "The formation energy is relative to graphite, H₂ molecules, N₂ molecules, orthorhombic S₈ and Cl₂ molecules.", "Our list of phases has no other structure of this formula, so none was compared.", "In a crystal of molecules, the gap in r²SCAN+rVV10 was typically 35 to 45% narrower than by G₀W₀ in our tests."], "structure": {"cell": {"a": 6.854, "b": 9.494, "c": 10.653, "alpha": 96.24, "beta": 107.21, "gamma": 94.42}, "sites": [["C", "2i", 0.0354, 0.2441, 0.4845], ["C", "2i", 0.0219, 0.1151, 0.8539], ["C", "2i", 0.0412, 0.6361, 0.3253], ["C", "2i", 0.0737, 0.1381, 0.1743], ["C", "2i", 0.0771, 0.9776, 0.8544], ["C", "2i", 0.0921, 0.7409, 0.4365], ["C", "2i", 0.1378, 0.4581, 0.7004], ["C", "2i", 0.1662, 0.6171, 0.2361], ["C", "2i", 0.1843, 0.8648, 0.1756], ["C", "2i", 0.2129, 0.3381, 0.5124], ["C", "2i", 0.2627, 0.4465, 0.6193], ["C", "2i", 0.2801, 0.1163, 0.2048], ["C", "2i", 0.3372, 0.9791, 0.2054], ["C", "2i", 0.3385, 0.6582, 0.0937], ["H", "2i", 0.0074, 0.8386, 0.6003], ["H", "2i", 0.0314, 0.2457, 0.1729], ["H", "2i", 0.1393, 0.2056, 0.8789], ["H", "2i", 0.1781, 0.5407, 0.7855], ["H", "2i", 0.2381, 0.9611, 0.8814], ["H", "2i", 0.3095, 0.3271, 0.4485], ["H", "2i", 0.3976, 0.2067, 0.2286], ["H", "2i", 0.3996, 0.5214, 0.6402], ["H", "2i", 0.3905, 0.4408, 0.0726], ["H", "2i", 0.4971, 0.9604, 0.23], ["N", "2i", 0.218, 0.4933, 0.1988], ["N", "2i", 0.2364, 0.7221, 0.1743], ["N", "2i", 0.3211, 0.5204, 0.1114], ["S", "2i", 0.4523, 0.7338, 0.9943], ["Cl", "2i", 0.3252, 0.8486, 0.4859]], "relaxed_in": "r²SCAN+rVV10", "before_relaxation": {"source": "a measured one from the Crystallography Open Database", "space_group": "P-1", "cell": {"a": 6.968, "b": 9.523, "c": 11.098, "alpha": 97.56, "beta": 104.3, "gamma": 95.4}, "sites": [["C", "2i", 0.0155, 0.2506, 0.4828], ["C", "2i", 0.0247, 0.121, 0.8579], ["C", "2i", 0.0438, 0.6367, 0.3246], ["C", "2i", 0.0668, 0.1317, 0.1738], ["C", "2i", 0.0777, 0.9844, 0.8564], ["C", "2i", 0.1054, 0.7344, 0.4356], ["C", "2i", 0.1382, 0.4484, 0.7006], ["C", "2i", 0.1671, 0.6161, 0.2345], ["C", "2i", 0.1749, 0.8617, 0.1725], ["C", "2i", 0.1949, 0.3364, 0.5095], ["C", "2i", 0.2569, 0.4359, 0.6171], ["C", "2i", 0.2659, 0.1142, 0.2044], ["C", "2i", 0.3225, 0.9779, 0.2041], ["C", "2i", 0.3335, 0.6562, 0.0921], ["H", "2i", 0.0248, 0.8174, 0.5898], ["H", "2i", 0.0301, 0.223, 0.1737], ["H", "2i", 0.1225, 0.2002, 0.8791], ["H", "2i", 0.1815, 0.5147, 0.7742], ["H", "2i", 0.2119, 0.9715, 0.876], ["H", "2i", 0.2754, 0.3271, 0.4541], ["H", "2i", 0.363, 0.1938, 0.2253], ["H", "2i", 0.3779, 0.4947, 0.634], ["H", "2i", 0.39, 0.459, 0.084], ["H", "2i", 0.4568, 0.9653, 0.2248], ["N", "2i", 0.2266, 0.4947, 0.203], ["N", "2i", 0.2283, 0.7192, 0.1701], ["N", "2i", 0.3273, 0.5221, 0.1148], ["S", "2i", 0.4406, 0.7306, 0.9918], ["Cl", "2i", 0.3396, 0.8348, 0.4775]]}}, "values": {"formation_energy_eV_per_atom": 0.023, "energy_above_hull_meV_per_atom": 279, "cohesive_energy_eV_per_atom": 5.15, "band_gap_eV": 3.27, "gap_is_direct": true, "least_direct_gap_eV": 3.27, "density_g_per_cm3": 1.46, "volume_Å3_per_atom": 11.27, "magnetic_order": "none", "covalent_groups_of_non_metals_per_formula_unit": {"C14H10ClN3S": 1}, "dimensions_of_bonding": 0, "is_polar": false, "nearest_neighbours_Å": {"H–N": 1.04, "C–H": 1.08, "C–N": 1.31, "C–C": 1.39, "C–S": 1.68, "C–Cl": 1.73}, "neighbours": {"C1, C2, C4, C5, C7, C10, C11, C12 and C13": "1 H at 1.08 to 1.09 Å and 2 C at 1.39 to 1.40 Å (C–C–C 119 to 121°)", "C3": "3 C (2 at 1.40 and 1 at 1.46 Å)", "C6": "2 C at 1.39 and 1.40 Å (121° apart) and 1 Cl at 1.73 Å", "C8": "2 N at 1.31 and 1.38 Å and 1 C at 1.46 Å", "C9": "2 C at 1.39 Å and 1 N at 1.43 Å", "C14": "2 N at 1.34 and 1.38 Å (104° apart) and 1 S at 1.68 Å", "H1, H2, H3, H4, H5, H6, H7, H8 and H10": "1 C at 1.08 to 1.09 Å", "H9": "1 N at 1.04 Å, facing 1 S at 2.21 Å (N–H···S 175°)", "N1": "1 C at 1.31 Å and 1 N at 1.36 Å (C–N–N 105°)", "N2": "3 C (2 at 1.38 and 1 at 1.43 Å)", "N3": "1 H at 1.04 Å, 1 C at 1.34 Å and 1 N at 1.36 Å (C–N–N 114°)", "S": "1 C at 1.68 Å", "Cl": "1 C at 1.73 Å"}, "lowest_mixture_of_other_formulas": [{"formula": "C", "share_of_atoms": 0.471}, {"formula": "(NH4)2S", "space_group": "Fm-3m", "share_of_atoms": 0.221, "formation_energy_eV_per_atom": -0.377, "structure_is_from": "OQMD"}, {"formula": "NH4Cl", "space_group": "P-43m", "share_of_atoms": 0.207, "formation_energy_eV_per_atom": -0.706, "structure_is_from": "the Materials Project"}, {"formula": "C3H6N6", "space_group": "P2_1/c", "share_of_atoms": 0.058, "formation_energy_eV_per_atom": -0.23}, {"formula": "(NH4)2S5", "space_group": "P2_1/c", "share_of_atoms": 0.043, "formation_energy_eV_per_atom": -0.3, "structure_is_from": "the Materials Project"}], "energy_above_that_mixture_meV_per_atom": 279}, "measured": ["Measured at an unlisted temperature: a = 6.968 Å, b = 9.523 Å, c = 11.098 Å, α = 97.56°, β = 104.30° and γ = 95.40° (Puviarasan et al., Acta Crystallographica C, 1999; COD 2008605). The relaxed volume is 6.8% smaller. In the measured cell, the relaxed fractional coordinates put every atom but H within 0.20 Å of its measured place, and every H within 0.29 Å. A measured place of H is often rough, above all where it was found with X-rays, which hardly see H and put it too near the atom that it is bonded to."], "notes_on_the_results": {"notes": ["DFT reaches this structure both by itself and after a learned potential has taken the relaxation's first steps. No distortion of lower symmetry was looked for, except any that an order of spins or orbitals brings, so the crystal may be unstable against one.", "Its volume ends 7% smaller than in the measured structure from which it began. The calculation leaves out thermal and zero-point expansion.", "The strongest bonds, judged by their lengths, form separate C₁₄H₁₀N₃SCl groups, and the shortest contact between those is H–S at 2.21 Å. Between atoms other than H it is N–S at 3.24 Å.", "No moments survive from a start with parallel spins.", "The band gap is direct, at the zone-boundary point k = (0.5, 0, −0.5). Here k is in the reciprocal axes of the conventional cell."]}, "run_times": {"relaxation_and_ground_state": ["The learned potential PET-MAD, first guess at the structure, which DFT may not use (58 atoms): 39 s on 4 vCPUs (AMD EPYC).", "r²SCAN+rVV10 single point, 2 runs (58 atoms, spin-polarised): 15 s (18 k-points) and 19 s (16 k-points) on 16 vCPUs (AMD EPYC).", "r²SCAN+rVV10 relaxation, 5 runs (58 atoms): from 9 s (16 k-points, 2 steps) to 43 s (18 k-points, 15 steps) on 16 vCPUs (AMD EPYC), summing to 1.9 min.", "r²SCAN+rVV10 single point with band energies, 2 runs (58 atoms, 16 k-points): 23 s (bands at 46 k-points) and 27 s (bands at 77 k-points) on 16 vCPUs (AMD EPYC).", "Together these used 55 vCPU-minutes."]}}